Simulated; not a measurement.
{"formula": "CaSn(PO4)2", "space_group": "C2/c", "property": "Mössbauer parameters", "of": {"nucleus": "119Sn"}, "method": {"name": "r²SCAN", "program": "dft", "known_error": "In our tests its isomer shifts missed 27 measured ones by 0.12 mm/s on average, and its splittings were typically a quarter off, and too large for tin(II)."}, "notes": ["The parameters are for atoms at rest. Velocities are for the γ ray of 23.87 keV. The splitting has the sign of eQVzz, for the excited level's tabulated quadrupole moment Q of −132 mb (Stone, IAEA, INDC(NDS)-0833, 2021).", "The isomer shift is against CaSnO₃ or SnO₂, from the density at the nucleus by a straight line that is fitted to the measured shifts of 27 sites. How well it ranks similar crystals hasn't been tested.", "Spin–orbit coupling is left out, which can move the gradients at and beside Sn. In our tests it moved some heavy elements' by next to nothing, and Bi's in Bi₂Se₃ by over half.", "The remaining notes are on the crystal's structure and ground state.", "The gap in r²SCAN is typically 20 to 30% too narrow, by our tests."], "structure": {"cell": {"a": 16.221, "b": 5.248, "c": 7.98, "beta": 117.56}, "sites": [["Ca", "4e", 0, 0.6743, 0.25], ["Sn", "4c", 0.25, 0.25, 0], ["P", "8f", 0.1362, 0.2365, 0.2499], ["O", "8f", 0.0437, 0.275, 0.0801], ["O", "8f", 0.1358, 0.0199, 0.8494], ["O", "8f", 0.1515, 0.4622, 0.3896], ["O", "8f", 0.2223, 0.2283, 0.2181]], "relaxed_in": "r²SCAN", "starting_structure": "a guess, made by putting other elements into another crystal's structure, and relaxing or resizing it with learned potentials"}, "values": {"sites": {"Sn": {"isomer_shift_mm_per_s": -0.14, "quadrupole_splitting_mm_per_s": 0.63, "Vzz_1e21_V_per_m2": -7.17, "asymmetry": 0.57, "Vzz_axis": "towards a neighbouring O"}}}, "ground_state": {"method": "r²SCAN", "program": "dft", "energy_above_hull_meV_per_atom": 1, "magnetic_order": "none"}, "notes_on_the_results": {"notes": ["By Löwdin's projections, Sn's valence shell holds 0.76 s and 1.38 p electrons, of which the p orbital along the axis of Vzz holds 0.46 electrons, and the two across it 0.46 each on average. These counts move charge from anions to cations, so they compare only between sites with like neighbours, and to about 0.03 electron. In our tests an imbalance of under 0.2 electron followed the gradient poorly. In a few test crystals an s electron was worth about +3.6 mm/s of shift, and a p electron −0.4."]}, "run_times": {"this_property": ["r²SCAN single point with electric field gradients (24 atoms, 135 k-points): 14 s on 16 vCPUs (AMD EPYC).", "r²SCAN single point (24 atoms, 135 k-points): 16 s on 16 vCPUs (AMD EPYC).", "Together these used 8.0 vCPU-minutes."]}}